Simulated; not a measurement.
{"material": "amorphous Al₅₇Si₃₃Y₁₀ oxide", "family": "silicate glasses and oxynitrides", "design": {"base": "Al", "second": "Y", "second_percent": 10, "third": "Si", "third_percent": 33, "fourth": null, "fourth_percent": 0, "nitrogen": 0}, "nominal_atomic_percent": {"Al": 21.39, "O": 62.48, "Si": 12.38, "Y": 3.75}, "method": "One cell of this glass, which learned potentials quenched from the melt and DFT then relaxed. One cell's values scatter about the glass's. Springs kept the hot anions from pairing. So fast a quench leaves more disorder than a real glass has, and the composition may really crystallise or unmix. VASP then calculated the cells in r²SCAN+rVV10 at one k-point, without spin. A cell counts as relaxed if no force is over 0.15 eV/Å. A learned potential proposes how the ions follow a strain or a field, and directions in which it slides are pinned. That can leave one cell's modulus a fifth too high. The moduli are Voigt's averages, an upper bound. Neighbours are counted within 1.32 times the cation's usual distance to its three nearest anions, and their means are over the cations. The mean bond length averages each kind of bond's median. The formation energy is from the elements' crystals and molecules, whose runs had their own cutoff and k-meshes, with no correction. The electrons' responses are plain r²SCAN's. The spectrum is of independent electrons on a finer mesh, with the empty bands raised by HSE06's shift. Tauc's line is fitted where α is 30,000 to 200,000 per cm, and no gap is given where it ends well below the cells' lowest transitions. The index is at 633 nm, from ε∞ in a finite field, with that spectrum's dispersion.", "check_against_measurements": {"summary": "Against measurements on dense films and bulk glasses of oxides and oxynitrides, this method's mean error, and its root-mean-square error in a change, were: density 1% low and 5% (45 cases); Young's modulus 18% low and 21% (29 cases); index 1% high and 3% (34 cases); dielectric constant κ 3% low and 37% (76 cases); Tauc gap 13% low and 23% (31 cases, and 1 with no value). Over amorphous materials of all sorts, they were 1% high and 2% for 50 bond lengths, and 1% high and 13% for 53 coordination numbers. No formation energy or thermal conductivity was compared.", "properties": {"density": {"bar": "met", "least_change_taken_as_resolved": "12%"}, "Young's modulus": {"bar": "missed, with an error in a change of 21% (23% among films), against a bar of 11% and 64% for predicting no change", "least_change_taken_as_resolved": "26%"}, "refractive index": {"bar": "missed, with an error in a change of 4.1% among films, against a bar of 3.5% and 19% for predicting no change", "least_change_taken_as_resolved": "7%"}, "dielectric constant κ": {"bar": "missed, with an error in a change of 37% (45% among films), against a bar of 15% and 90% for predicting no change", "least_change_taken_as_resolved": "57%"}, "Tauc gap": {"bar": "missed, with an error in a change of 23%, against a bar of 9% and 39% for predicting no change", "least_change_taken_as_resolved": "26%"}, "mean bond length": {"bar": "missed, with an error in a change of 2.7% among films, against a bar of 2% and 22% for predicting no change", "least_change_taken_as_resolved": "4%"}, "mean coordination number": {"bar": "missed, with an error in a change of 13% (15% among films), against a bar of 10% and 69% for predicting no change", "least_change_taken_as_resolved": "17%"}}}, "atoms_in_the_cell": {"Al": 22, "O": 65, "Si": 13, "Y": 4}, "density_g_per_cm3": 2.966, "youngs_modulus_gpa": 82.101, "mean_coordination": 4.462, "mean_bond_length_angstrom": 1.822, "formation_energy_ev_per_atom": -3.195, "bulk_modulus_gpa": 73.232, "shear_modulus_gpa": 31.261, "failures": [], "structure_from_the_learned_potential": {"cubic_cell_side_angstrom": 10.976, "positions_angstrom": {"Al": [[3.66, 4.058, 4.549], [5.545, 4.528, 7.598], [8.906, 3.606, 8.921], [8.79, 10.173, 2.04], [1.855, 7.086, 0.563], [2.588, 9.868, 1.641], [10.777, 6.928, 4.981], [4.067, 6.384, 5.72], [3.927, 8.793, 9.882], [6.198, 10.275, 8.358], [3.124, 1.67, 3.171], [10.545, 3.129, 2.59], [2.177, 4.328, 1.52], [9.982, 1.065, 6.871], [2.585, 7.11, 3.185], [8.394, 7.533, 3.837], [0.159, 8.873, 2.602], [1.943, 9.575, 7.533], [1.037, 2.283, 5.349], [9.892, 8.706, 7.422], [8.665, 0.346, 9.185], [3.096, 0.267, 9.557]], "O": [[9.364, 6.109, 4.25], [7.422, 9.825, 9.64], [1.997, 9.65, 5.791], [7.729, 7.438, 10.921], [7.147, 0.813, 8.205], [5.957, 1.002, 6.009], [4.652, 10.444, 9.068], [9.408, 8.713, 2.965], [7.307, 6.979, 2.513], [10.261, 4.053, 10.018], [0.569, 8.507, 8.018], [9.545, 10.487, 7.787], [8.873, 3.375, 3.044], [2.577, 6.234, 6.635], [10.792, 1.704, 1.748], [0.349, 4.332, 1.491], [10.424, 10.167, 1.341], [8.876, 7.457, 8.184], [3.428, 5.867, 4.151], [2.757, 3.418, 2.892], [3.243, 2.008, 9.511], [5.384, 8.587, 10.91], [9.112, 0.611, 10.849], [3.13, 0.504, 1.975], [0.095, 3.215, 4.233], [8.825, 4.841, 7.541], [6.799, 2.372, 3.951], [1.942, 0.208, 8.21], [5.365, 0.051, 3.626], [2.279, 3.681, 5.684], [6.645, 3.245, 7.226], [8.399, 0.66, 2.847], [1.39, 4.58, 8.134], [2.148, 1.132, 4.575], [6.534, 9.177, 7.084], [0.537, 6.286, 10.681], [2.572, 4.001, 10.848], [9.499, 1.934, 8.571], [1.338, 8.517, 1.34], [3.176, 8.523, 8.24], [3.062, 7.268, 10.368], [2.421, 6.025, 1.806], [4.781, 4.789, 5.956], [7.271, 9.619, 1.334], [10.001, 8.271, 5.729], [1.176, 10.105, 3.318], [0.256, 5.451, 5.88], [7.159, 2.457, 1.307], [0.781, 0.895, 10.486], [0.908, 7.454, 3.707], [6.681, 5.074, 0.87], [8.546, 1.865, 6.115], [9.224, 5.675, 0.988], [10.965, 0.464, 5.442], [5.003, 7.777, 5.437], [7.169, 8.699, 4.478], [3.527, 8.55, 2.654], [6.492, 5.887, 8.206], [7.493, 3.527, 9.886], [0.21, 2.466, 6.869], [2.946, 9.985, 10.83], [4.367, 2.384, 4.317], [5.083, 3.191, 0.056], [7.451, 6.804, 6.087], [4.269, 4.301, 8.75]], "Si": [[6.644, 3.57, 0.252], [10.592, 0.647, 0.558], [7.095, 1.778, 6.869], [5.653, 1.36, 4.466], [6.515, 8.157, 5.882], [10.522, 5.112, 0.233], [3.854, 3.42, 10.018], [1.611, 4.89, 6.586], [1.289, 10.671, 4.811], [7.838, 2.147, 2.728], [7.939, 6.287, 7.616], [7.712, 6.289, 1.097], [6.957, 8.862, 10.878]], "Y": [[9.345, 4.117, 5.301], [5.641, 9.073, 2.858], [1.789, 6.813, 8.683], [0.975, 2.437, 8.996]]}}, "structure_relaxed_by_dft": {"cubic_cell_side_angstrom": 10.964, "positions_angstrom": {"Al": [[3.671, 4.057, 4.539], [5.543, 4.53, 7.587], [8.886, 3.603, 8.91], [8.78, 10.156, 2.052], [1.846, 7.082, 0.554], [2.58, 9.859, 1.63], [10.768, 6.913, 4.98], [4.068, 6.385, 5.704], [3.925, 8.781, 9.866], [6.185, 10.272, 8.361], [3.125, 1.675, 3.16], [10.54, 3.117, 2.588], [2.174, 4.331, 1.52], [9.974, 1.063, 6.871], [2.581, 7.105, 3.182], [8.383, 7.52, 3.839], [0.154, 8.86, 2.596], [1.962, 9.554, 7.511], [1.048, 2.28, 5.349], [9.893, 8.7, 7.42], [8.654, 0.346, 9.174], [3.071, 0.272, 9.552]], "O": [[9.351, 6.098, 4.251], [7.415, 9.82, 9.635], [2.02, 9.631, 5.769], [7.712, 7.423, 10.91], [7.14, 0.815, 8.199], [5.942, 1.001, 6.011], [4.636, 10.45, 9.065], [9.397, 8.692, 2.961], [7.289, 6.974, 2.52], [10.242, 4.042, 10.01], [0.586, 8.496, 8.003], [9.54, 10.473, 7.783], [8.868, 3.373, 3.031], [2.578, 6.231, 6.62], [10.792, 1.697, 1.739], [0.349, 4.324, 1.49], [10.405, 10.149, 1.333], [8.865, 7.461, 8.181], [3.426, 5.861, 4.14], [2.761, 3.422, 2.886], [3.221, 2.013, 9.499], [5.376, 8.581, 10.896], [9.102, 0.625, 10.83], [3.111, 0.508, 1.963], [0.094, 3.196, 4.23], [8.823, 4.84, 7.538], [6.798, 2.37, 3.962], [1.948, 0.198, 8.182], [5.361, 0.043, 3.619], [2.284, 3.677, 5.671], [6.649, 3.251, 7.215], [8.399, 0.659, 2.853], [1.399, 4.573, 8.128], [2.153, 1.13, 4.566], [6.515, 9.164, 7.095], [0.526, 6.28, 10.666], [2.558, 4.016, 10.831], [9.481, 1.935, 8.554], [1.333, 8.507, 1.338], [3.193, 8.501, 8.219], [3.066, 7.256, 10.359], [2.408, 6.027, 1.802], [4.789, 4.791, 5.943], [7.267, 9.603, 1.342], [9.997, 8.257, 5.73], [1.158, 10.101, 3.308], [0.257, 5.437, 5.872], [7.136, 2.446, 1.313], [0.792, 0.884, 10.464], [0.907, 7.445, 3.705], [6.65, 5.065, 0.885], [8.541, 1.855, 6.103], [9.2, 5.656, 0.991], [0.006, 0.463, 5.456], [5.008, 7.778, 5.407], [7.181, 8.705, 4.483], [3.519, 8.543, 2.643], [6.486, 5.887, 8.209], [7.479, 3.529, 9.882], [0.206, 2.477, 6.86], [2.932, 9.965, 10.812], [4.364, 2.379, 4.311], [5.063, 3.183, 0.055], [7.44, 6.796, 6.084], [4.265, 4.302, 8.733]], "Si": [[6.623, 3.56, 0.257], [10.584, 0.64, 0.549], [7.089, 1.778, 6.86], [5.645, 1.353, 4.463], [6.516, 8.158, 5.878], [10.505, 5.103, 0.236], [3.838, 3.425, 10.001], [1.615, 4.882, 6.575], [1.296, 10.658, 4.803], [7.829, 2.144, 2.73], [7.935, 6.284, 7.613], [7.69, 6.277, 1.103], [6.951, 8.855, 10.872]], "Y": [[9.327, 4.106, 5.294], [5.63, 9.041, 2.866], [1.797, 6.797, 8.673], [0.962, 2.455, 8.987]]}}, "run_times": ["melt and quench on the learned potential PET-MAD-S 1.6 (with VASP's single points, to correct its pressure), 6 runs (96 to 104 atoms): 2,626 to 3,083 s each on 4 vCPUs (Intel Xeon).", "r²SCAN+rVV10 relaxation in VASP, 6 runs (96 to 104 atoms): 202 to 407 s each on 16 vCPUs (AMD EPYC, Intel Xeon).", "r²SCAN response to a field in VASP, 4 runs (96 to 101 atoms): 778 to 1,209 s each on 16 vCPUs (AMD EPYC, Intel Xeon).", "r²SCAN+rVV10 force constants in VASP, 4 runs (96 to 101 atoms): 399 to 796 s each on 16 vCPUs (AMD EPYC, Intel Xeon).", "r²SCAN+rVV10 elastic constants in VASP, 6 runs (96 to 104 atoms): 599 to 1,033 s each on 16 vCPUs (AMD EPYC, Intel Xeon).", "HSE06 levels in VASP, 4 runs (96 to 101 atoms): 95 to 187 s each on 16 vCPUs (AMD EPYC, Intel Xeon).", "r²SCAN optical spectrum in VASP, 4 runs (96 to 101 atoms): 438 to 586 s each on 16 vCPUs (AMD EPYC)."]}